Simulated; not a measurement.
{"formula": "Na5NiO2S", "space_group": "P4/mmm", "property": "phonon spectrum", "method": {"name": "harmonic phonons by finite displacements in r²SCAN", "program": "The DFT code for the forces and phonopy 4.13 for the interpolation, with our own scripts for the force constants and sums"}, "notes": ["The force constants are from frozen waves at 10 distinct wavevectors, on a superlattice that is at least 12 Å across.", "Its magnetic state has less symmetry than its space group, as has any distortion that comes with it, which can split modes, and where it makes two kinds of one named point, the softer is listed.", "The LO–TO splitting is from Born charges and ε∞ found by perturbation theory with PBEsol+U, on the crystal as relaxed in PBEsol+U, with a U of 6.2 eV on Ni, so the longitudinal modes and the highest frequency are less sure than the rest.", "The optical frequencies at Γ are without the shift of the longitudinal modes.", "The zone's boundary is listed only where a wave doubles the cell.", "The dispersion's lines are in the reciprocal axes of the conventional cell, and run from Γ up to the wave that doubles the primitive cell. A point with * is interpolated, which is least sure for the lowest branches, and can make a real mode imaginary. At ζ = 0 the longitudinal modes have their shift for that direction. The moments make some equivalent directions unlike. Each line is only one of those, and its indices don't say which.", "A negative frequency is an imaginary one.", "The remaining notes are on the crystal's structure and ground state.", "r²SCAN can choose the wrong magnetic order, or give one to a crystal that really has none."], "caution": "Some of these results are doubtful; see the notes after them.", "values": {"has_imaginary_modes": null, "most_imaginary_frequency_cm-1": null, "most_imaginary_at": null, "highest_frequency_cm-1": null, "optical_frequencies_at_gamma_cm-1": null, "highest_longitudinal_frequency_at_gamma_cm-1": null, "frequencies_at_zone_boundary_cm-1": null, "dispersion_cm-1": null, "density_of_states": null, "mean_frequency_cm-1": null, "zero_point_energy_meV_per_atom": null, "vibrational_entropy_J_per_K_mol_atoms": null, "isochoric_heat_capacity_J_per_K_mol_atoms": null}, "structure": {"cell": {"a": 4.539, "c": 8.017}, "sites": [["Na", "1a", 0, 0, 0], ["Na", "4i", 0, 0.5, 0.2447], ["Ni", "1b", 0, 0, 0.5], ["O", "2g", 0, 0, 0.2808], ["S", "1c", 0.5, 0.5, 0]], "relaxed_in": "r²SCAN", "starting_structure": "a measured one from the Crystallography Open Database"}, "ground_state": {"method": "r²SCAN", "program": "dft", "energy_above_hull_meV_per_atom": 19, "magnetic_order": "antiferromagnetic"}, "notes_on_the_results": {"notes": ["Harmonic force constants are symmetric, but those from this crystal's frozen waves depart from that by up to 2 eV/Å², where under 0.01 is usual. So the waves' forces are unsound, perhaps because the electrons didn't keep one state as the atoms moved, and they don't show whether the crystal would distort. None of the spectrum's numbers counts as a value.", "There are imaginary modes at 7 of the 10 wavevectors that were calculated. The lowest calculated mode is 412i cm⁻¹ at X. It has 85% of its kinetic energy on Na and 15% on S, and moves the atoms mostly perpendicular to c. Na moves furthest.", "The sums over the modes don't count as values, since they need every mode to be real. With every imaginary mode, which is 7.5% of all, taken as a real one of the same size, the sums over the zone give a mean frequency of 230 cm⁻¹, a zero-point energy of 42.8 meV per atom, and at 298 K an entropy of 30.0 and a heat capacity of 22.0 J/(K·mol of atoms). The lowest gap in the spectrum runs from 418 to 663 cm⁻¹.", "In a magnet with a gap, an imaginary mode of over half the spectrum's highest frequency may mean that the electrons' calculated state is itself unstable, or nearly so, to another order of charges or orbitals. Its size may then be far off, and it needn't show that the real crystal distorts.", "The forces are those of its calculated antiferromagnetic order at 0 K.", "The remaining notes are on the crystal's structure and ground state.", "In its magnetic order, a distortion shifts atoms by up to 0.03 Å, which is averaged out in the structure that is given.", "Without a U, the gap in r²SCAN of a compound with moments on an open d shell can be several times too narrow."], "on_the_method": {"known_error": "This calculation's forces are unsound, so the errors that the method had in our tests don't apply to it."}}, "run_times": {"this_property": ["r²SCAN single point, 62 runs (spin-polarised): from 20 s (18 atoms, 256 k-points) to 82 min (36 atoms, 128 k-points) on 16 vCPUs, summing to 18 h.", "PBEsol+U single point, 2 runs (18 atoms, spin-polarised): 11 s (32 k-points) and 26 s (112 k-points) on 4 vCPUs (AMD EPYC).", "PBEsol+U relaxation (18 atoms, 32 k-points, spin-polarised, 6 steps): 10 s on 16 vCPUs (AMD EPYC).", "PBEsol+U single point with band energies, 2 runs (18 atoms, 112 k-points, spin-polarised): 11 s (bands at 8 k-points) and 14 s (bands at 57 k-points) on 16 vCPUs (AMD EPYC).", "PBEsol+U DFPT permittivity and Born charges with their ground state (18 atoms, 54 k-points, further k-points of its own for the field's response, spin-polarised): 1.7 min on 16 vCPUs (AMD EPYC).", "phonopy, phonon spectrum and thermal properties from given force constants (9 atoms): 2 s on 4 vCPUs (AMD EPYC).", "phonopy, phonon density of states from given force constants (9 atoms): 1 s on 4 vCPUs (AMD EPYC).", "phonopy, phonon dispersion from given force constants (9 atoms): 1 s on 4 vCPUs (AMD EPYC).", "Together these used 284 vCPU-hours."]}}